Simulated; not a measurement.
{"formula": "C11H17Br2N3Zn", "space_group": "P-1", "property": "effective masses", "method": {"name": "r²SCAN+rVV10 without spin–orbit coupling or phonons, as the bare bands' conductivity masses, averaged over each edge's carriers at 300 K", "program": "The DFT code and BoltzTraP2 26.3.1"}, "notes": ["A carrier's mass is the harmonic mean over directions.", "The distance to the next band is the least at one k-point, among the states within 0.1 eV of the edge.", "A density-of-states mass gives the effective density of states at 300 K, and can lie under the conductivity mass where a band isn't parabolic.", "Values are capped at 50 mₑ. A heavier mass is only rough, and the interpolation's noise can make it far too light.", "Coordinates of k are in the reciprocal axes of the conventional cell.", "The remaining notes are on the crystal's structure and ground state.", "In a crystal of molecules, the gap in r²SCAN+rVV10 was typically 35 to 45% narrower than by G₀W₀ in our tests."], "values": {"electron_mass_mₑ": 11, "electron_masses_by_direction_mₑ": {"at 2° from a": 4.0, "at 21° from [01−1]": "over 50", "at 7° from [111]": "over 50"}, "electron_density_of_states_mass_mₑ": 9.1, "effective_density_of_conduction_states_at_300_K_per_cm3": 6.9e+20, "conduction_bottom_at": "zone-boundary point k = (−0.5, 0.5, 0.5)", "distance_to_the_next_conduction_band_eV": 0.02, "hole_mass_mₑ": 14, "hole_masses_by_direction_mₑ": {"at 18° from [110]": 6.9, "at 12° from a": 17, "at 8° from the normal to the ab plane": "over 50"}, "hole_density_of_states_mass_mₑ": 8.9, "effective_density_of_valence_states_at_300_K_per_cm3": 6.7e+20, "valence_top_at": "zone-boundary point k = (0, 0, 0.5)", "distance_to_the_next_valence_band_eV": 0.03}, "structure": {"cell": {"a": 7.49, "b": 8.925, "c": 11.738, "alpha": 98.19, "beta": 103.92, "gamma": 112.09}, "sites": [["N", "2i", 0.0638, 0.2141, 0.2663], ["N", "2i", 0.0711, 0.9341, 0.3135], ["N", "2i", 0.354, 0.2714, 0.1163], ["H", "2i", 0.0547, 0.6077, 0.7375], ["H", "2i", 0.027, 0.4053, 0.5779], ["H", "2i", 0.0097, 0.3318, 0.0625], ["H", "2i", 0.0686, 0.142, 0.9774], ["H", "2i", 0.1345, 0.5439, 0.1424], ["H", "2i", 0.1944, 0.8367, 0.6809], ["H", "2i", 0.2159, 0.7803, 0.3332], ["H", "2i", 0.2093, 0.4689, 0.3378], ["H", "2i", 0.254, 0.0651, 0.9685], ["H", "2i", 0.2743, 0.254, 0.9274], ["H", "2i", 0.3178, 0.3454, 0.5546], ["H", "2i", 0.3491, 0.0957, 0.6157], ["H", "2i", 0.3396, 0.616, 0.7781], ["H", "2i", 0.3884, 0.5022, 0.0794], ["H", "2i", 0.3826, 0.6118, 0.9336], ["H", "2i", 0.4123, 0.8017, 0.8927], ["H", "2i", 0.4496, 0.5045, 0.2344], ["Zn", "2i", 0.2801, 0.119, 0.2468], ["C", "2i", 0.0486, 0.3011, 0.6058], ["C", "2i", 0.0793, 0.8756, 0.6982], ["C", "2i", 0.0828, 0.0311, 0.6715], ["C", "2i", 0.0882, 0.8021, 0.3458], ["C", "2i", 0.0829, 0.3798, 0.2575], ["C", "2i", 0.1312, 0.4206, 0.1442], ["C", "2i", 0.2095, 0.2672, 0.5923], ["C", "2i", 0.2275, 0.1289, 0.6257], ["C", "2i", 0.2294, 0.1772, 0.9898], ["C", "2i", 0.3388, 0.4326, 0.1447], ["C", "2i", 0.4314, 0.6871, 0.8713], ["Br", "2i", 0.3534, 0.8959, 0.1439], ["Br", "2i", 0.4313, 0.7145, 0.5709]], "relaxed_in": "r²SCAN+rVV10", "starting_structure": "a measured one from the Crystallography Open Database"}, "ground_state": {"method": "r²SCAN+rVV10", "program": "dft", "energy_above_hull_meV_per_atom": 161, "magnetic_order": "none"}, "notes_on_the_results": {"notes": ["Electrons, whose edge lies at the zone-boundary point k = (−0.5, 0.5, 0.5): 4.03 mₑ at 2° from a, 61 at 21° from [01−1] and 86 at 7° from [111], with a harmonic mean of 10.9. Their density-of-states mass, with all bands and valleys, is 9.15 mₑ. At the edge's own wavevector, the next band lies 0.11 eV higher. Among the states within 0.1 eV of the edge, that vertical distance falls to about 0.02 eV.", "Holes, whose edge lies at the zone-boundary point k = (0, 0, 0.5): 6.91 mₑ at 18° from [110], 16.9 at 12° from a and 62 at 8° from the normal to the ab plane, with a harmonic mean of 13.6. Their density-of-states mass, with all bands and valleys, is 8.90 mₑ. At the edge's own wavevector, the next band lies 0.25 eV lower. Among the states within 0.1 eV of the edge, that vertical distance falls to about 0.03 eV.", "The remaining notes are on the crystal's structure and ground state.", "Its volume ends 6% smaller than in the measured structure from which it began. The calculation leaves out thermal and zero-point expansion."], "on_the_method": {"known_error": "We have no test on crystals of molecules or on bands as narrow as its electrons' and holes', whose masses depend strongly on the functional, and whose real carriers often hop as small polarons."}}, "run_times": {"this_property": ["r²SCAN+rVV10 single point with band energies, 6 runs (68 atoms, 18 k-points): from 5 s (bands at 2 k-points) to 1.8 min (bands at 101 k-points) on 16 vCPUs, summing to 5.8 min.", "BoltzTraP2, band interpolation and Boltzmann transport (68 atoms, 9 bands, 406 irreducible k-points): 5 s on 4 vCPUs (AMD EPYC).", "Together these used 94 vCPU-minutes."]}}